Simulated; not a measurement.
{"formula": "YCo2Ga3", "space_group": "Cmcm", "property": "altermagnetism and spin splitting", "method": {"name": "r²SCAN", "program": "dft", "known_error": "Its classing of a given order agreed with a second analysis for all 137 antiferromagnets in our tests, so it is as sure as the calculated order and structure."}, "notes": ["The remaining notes are on the crystal's structure and ground state.", "r²SCAN puts the magnetic metals Cr, Fe and Co too low in energy beside many of their compounds, so one that has been made can seem unstable, most of all where that element is among its competing phases.", "r²SCAN can give a metal moments that are too large, or that the real one lacks, and can choose the wrong order."], "structure": {"cell": {"a": 9.203, "b": 7.694, "c": 5.293}, "sites": [["Y", "4c", 0, 0.1483, 0.25], ["Co", "8e", 0.2831, 0, 0], ["Ga", "4c", 0, 0.5323, 0.25], ["Ga", "8g", 0.1804, 0.7802, 0.25]], "relaxed_in": "r²SCAN", "starting_structure": "a calculated one from the Open Quantum Materials Database"}, "values": {"is_altermagnet": false, "largest_spin_moment_within_a_sphere_μB": 0.88}, "ground_state": {"method": "r²SCAN", "program": "dft", "energy_above_hull_meV_per_atom": 53, "magnetic_order": "antiferromagnetic"}, "notes_on_the_results": {"notes": ["In the calculated order, spins are opposed in all of the Co–Co pairs at 2.65 Å. The real crystal's pattern can be another.", "It isn't an altermagnet, since an inversion takes one spin's atoms to the other's, which makes the two spins' bands the same at every k-point. None of the orders that were searched is one."]}}